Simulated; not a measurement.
{"formula": "HfZrTiRh", "space_group": "Imm2", "property": "magnetic moments under pressure", "method": {"name": "r²SCAN, from cells of slightly less and more volume with the shape and atoms relaxed, at 0 K", "program": "dft", "known_error": "In our tests of r²SCAN on three strongly magnetic metals, the net moment's fall with pressure was within 12% of the measured one in two of them, but three times too small in YFe₂, and in 29 crystals whose d ln m/d ln V was 1 or more, another meta-GGA found no magnetic order in half, and typically differed by a factor of two in the rest."}, "notes": ["The values leave out spin–orbit coupling.", "The remaining notes are on the crystal's structure and ground state.", "r²SCAN can give a metal moments that are too large, or that the real one lacks, and can choose the wrong order."], "caution": "The crystal's structure or ground state is in some doubt; see the notes after the results.", "structure": {"cell": {"a": 3.309, "b": 4.559, "c": 9.751}, "sites": [["Hf", "2a", 0, 0, 0], ["Zr", "2b", 0, 0.5, 0.2338], ["Ti", "2b", 0, 0.5, 0.7669], ["Rh", "2a", 0, 0, 0.4937]], "relaxed_in": "r²SCAN", "starting_structure": "a calculated one from the Alexandria database"}, "values": {"log_moment_slope_with_log_volume": 3.07, "hydrostatic_bulk_modulus_GPa": 132}, "ground_state": {"method": "r²SCAN", "program": "dft", "energy_above_hull_meV_per_atom": 65, "magnetic_order": "antiferromagnetic"}, "notes_on_the_results": {"notes": ["With 2% less and more volume (steps of 0.02 in ln V), and the shape and atoms relaxed, in the same magnetic order, the pressure changes by +2.75 and −2.55 GPa, which is a bulk modulus of 132 GPa. Each 1% of volume changes a by 0.38%, b by 0.27% and c by 0.35%.", "The integral of the spin density's size, which is 0.28 μB per atom, changes by −6.23% when squeezed and by +6.07% when stretched, so d ln m/d ln V is 3.07.", "The remaining notes are on the crystal's structure and ground state.", "In its magnetic order, a distortion strains the crystal by up to 0.4%, which is averaged out in the structure that is given."]}, "run_times": {"this_property": ["r²SCAN relaxation in a fixed cell, 9 runs (8 atoms, 648 k-points, spin-polarised): from 42 s (2 steps) to 73 s (4 steps) on 16 vCPUs, summing to 7.7 min."]}}